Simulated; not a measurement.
{"formula": "BaTa6O16", "space_group": "Amm2", "property": "surface energy and band edges", "of": {"face": "(0 0 1)", "terminations": ["half a plane of Ba, with 2 O at 0.79 Å beneath it as cut", "half a plane of Ba, with O at 0.65 Å beneath it as cut"]}, "method": {"name": "r²SCAN on a slab", "program": "dft"}, "notes": ["The cut leaves half of one plane on each side, and a face that ends in a whole plane can have very different values.", "The cut breaks 11.3 Ba–O (2.68 to 2.89 Å) and 7.5 Ta–O (2.05 to 2.08 Å) bonds per nm², for the two new faces together.", "The slab's two sides differ, so its energy and stress are their means, and any pair of numbers is in the order of the terminations.", "The slab is bare and stoichiometric. A learned potential (PET-OMat) chose its cut.", "The values leave out spin–orbit coupling.", "The remaining notes are on the crystal's structure and ground state.", "The gap in r²SCAN is typically 20 to 30% too narrow, by our tests."], "caution": "Some of these results are doubtful; see the notes after them.", "values": {"mean_surface_energy_J_per_m2": null, "ionisation_energy_eV": null, "electron_affinity_eV": null}, "structure": {"cell": {"a": 3.882, "b": 10.283, "c": 15.124}, "sites": [["Ba", "2a", 0, 0, -0.0001], ["Ta", "2b", 0.5, 0, 0.1943], ["Ta", "2b", 0.5, 0, 0.4074], ["Ta", "4e", 0.5, 0.1852, 0.5848], ["Ta", "4e", 0.5, 0.1858, 0.8334], ["O", "2a", 0, 0, 0.1856], ["O", "2a", 0, 0, 0.4032], ["O", "2b", 0.5, 0, 0.5427], ["O", "2b", 0.5, 0, 0.8777], ["O", "4d", 0, 0.1763, 0.8515], ["O", "4d", 0, 0.1908, 0.5812], ["O", "4e", 0.5, 0.1225, 0.2944], ["O", "4e", 0.5, 0.1269, 0.0951], ["O", "4e", 0.5, 0.1504, 0.7112], ["O", "4e", 0.5, 0.1983, 0.4473]], "relaxed_in": "r²SCAN", "starting_structure": "a calculated one from the Materials Project", "slab": {"atoms": 138, "thickness_A": 22.7, "surface_cell": {"a": 7.76, "b": 10.28, "gamma": 90.0}}}, "ground_state": {"method": "r²SCAN", "program": "dft", "energy_above_hull_meV_per_atom": 7, "magnetic_order": "none"}, "notes_on_the_results": {"notes": ["As cut, the slab has an electric field inside, from a polar cut or from charge that passes between its sides, and it wasn't relaxed. Another termination of this face needn't have one. Such a field tilts a slab's levels, and makes its energy depend on its thickness. So its figures are unreliable, and none is given as a value."], "on_the_method": {"known_error": "None applies, since it gives no value."}}, "run_times": {"this_property": ["The learned potential PET-OMat, first guess at the structure, which DFT may not use (23 atoms): 10 s on 4 vCPUs (Intel Xeon).", "The learned potential PET-OMat, screening and relaxations of candidate slabs, 5 runs (at most 128 atoms): from 2.2 min (1 face) to 12 min (12 faces) on 16 vCPUs, summing to 26 min.", "r²SCAN single point, 22 runs: from 34 s (69 atoms, 12 k-points, cell with vacuum) to 11 min (115 atoms, 56 k-points, cell with vacuum) on 16 vCPUs (AMD EPYC), summing to 62 min.", "r²SCAN single point, 7 runs: from 22 s (23 atoms, 60 k-points) to 59 s (23 atoms, 128 k-points) on 4 vCPUs (AMD EPYC), summing to 4.0 min.", "r²SCAN relaxation in a fixed cell, 2 runs (5 k-points, cell with vacuum): 56 s (69 atoms, 9 steps) and 2.6 min (115 atoms, 10 steps) on 16 vCPUs (AMD EPYC).", "r²SCAN single point with band energies (115 atoms, 16 k-points, bands at 21 k-points, cell with vacuum): 4.5 min on 16 vCPUs (AMD EPYC).", "r²SCAN single point with band energies, 2 runs (23 atoms, bands at 1 k-point): 19 s (32 k-points) and 29 s (54 k-points) on 4 vCPUs (AMD EPYC).", "HSE06 single point with band energies (23 atoms, 54 k-points, bands at 3 k-points): 48 s on 16 vCPUs (AMD EPYC).", "Together these used 26 vCPU-hours.", "These runs were for 7 cuts of its faces together."]}}